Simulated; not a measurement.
{"formula": "BeAl2O4", "space_group": "Pnma", "property": "band gap", "method": {"name": "HSE06, without phonons or spin–orbit coupling, but for the values that name the coupling", "program": "our DFT code"}, "values": {"band_gap_eV": 8.33, "gap_type": "direct", "valence_top_at": "Γ", "conduction_bottom_at": "Γ", "least_direct_gap_eV": 8.33, "band_gap_with_spin_orbit_eV": 8.33}, "measured": ["Measured: band gap 9.0 eV (chrysoberyl, single crystal).", "Measured: band gap 9.0 eV (approximate value).", "Measured: band gap 9.0 eV (single crystal, 300 K, estimate from VUV reflection and luminescence excitation spectra)."], "structure": {"cell": {"a": 9.403, "b": 5.473, "c": 4.422}, "sites": [["Be", "4c", 0.0925, 0.25, 0.4328], ["Al", "4a", 0, 0, 0], ["Al", "4c", 0.2726, 0.25, 0.9948], ["O", "4c", 0.0903, 0.25, 0.7868], ["O", "4c", 0.4333, 0.25, 0.2411], ["O", "8d", 0.1632, 0.0157, 0.2568]], "relaxed_in": "r²SCAN", "starting_structure": "a measured one from the Crystallography Open Database"}, "ground_state": {"method": "r²SCAN", "program": "our DFT code", "energy_above_hull_meV_per_atom": 0, "band_gap_eV": 7.35, "magnetic_order": "none"}, "notes_on_the_results": {"notes": ["Spin–orbit coupling doesn't change the gap in r²SCAN on this structure, and so is taken not to change HSE06's.", "The remaining notes are on the crystal's structure and ground state.", "An estimate puts this formula's other structure higher. It rests on a stored DFT result in ABINIT's r²SCAN, shifted by a fit to the scale of our DFT code's r²SCAN. Only the shift depends on a structure that a learned potential relaxed."], "on_the_method": {"known_error": "In our tests on 19 crystals other than halides to which it gave over 6 eV, HSE06 missed the measured gap, mostly an edge of absorption, by 0.65 eV on average, and was usually too narrow."}}, "run_times": {"this_property": ["Our DFT code, HSE06 single point with band energies (28 atoms, 30 k-points, bands at 4 k-points): 13 s on 16 vCPUs (AMD EPYC).", "Our DFT code, r²SCAN+SOC single point with band energies (28 atoms, 48 k-points, with a search for the band edges over many further k-points): 12 s on 16 vCPUs (AMD EPYC).", "Together these used 6.7 vCPU-minutes.", "Of these, the runs added for a study of the band edges with spin–orbit coupling (methods run: r²SCAN+SOC) used 3.2 vCPU-minutes.", "A calculation may also rest on runs that weren't added for it."]}}